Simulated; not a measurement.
{"formula": "HfS2", "space_group": "P-3m1", "property": "electric field gradients and quadrupole couplings", "method": {"name": "r²SCAN+rVV10", "program": "dft", "known_error": "In our tests on 74 crystals, 83 quadrupole couplings of various elements lay typically 10% from the measured ones, and within 25% four times in five, though small ones can be far off."}, "notes": ["The gradients are for atoms at rest. Vzz is the tensor's principal value of largest size. A coupling is the size of eQVzz/h, for the isotope's tabulated quadrupole moment Q (Stone, IAEA, INDC(NDS)-0833, 2021).", "Spin–orbit coupling is left out, which can move the gradients at and beside Hf. In our tests it moved some heavy elements' by next to nothing, and Bi's in Bi₂Se₃ by over half.", "The remaining notes are on the crystal's structure and ground state.", "The gap in r²SCAN+rVV10 is typically 20 to 30% too narrow, by our tests."], "caution": "The crystal's structure or ground state is in some doubt; see the notes after the results.", "structure": {"cell": {"a": 3.63, "c": 5.879}, "sites": [["Hf", "1a", 0, 0, 0], ["S", "2d", "1/3", "2/3", 0.2446]], "relaxed_in": "r²SCAN+rVV10", "starting_structure": "a calculated one from the Materials Project"}, "values": {"sites": {"Hf": {"Vzz_1e21_V_per_m2": -1.49, "asymmetry": 0.0, "isotope": "177Hf", "quadrupole_coupling_size_MHz": 121, "highest_NQR_line_MHz": 26.0}, "S": {"Vzz_1e21_V_per_m2": -0.42, "asymmetry": 0.0, "Vzz_axis": "along c", "isotope": "33S", "quadrupole_coupling_size_MHz": 0.699, "highest_NQR_line_MHz": 0.349}}}, "ground_state": {"method": "r²SCAN+rVV10", "program": "dft", "energy_above_hull_meV_per_atom": 0, "magnetic_order": "none"}, "notes_on_the_results": {"notes": ["By Löwdin's projections, S's p orbital along the axis of Vzz holds 1.56 electrons, and the two across it 1.53 each on average. These counts move charge from anions to cations, so they compare only between sites with like neighbours, and to about 0.03 electron. So small an imbalance says little about the gradient.", "The remaining notes are on the crystal's structure and ground state.", "Only estimates put some other structures of this formula higher, so one may still be lower. They rest on stored DFT results in the DFT code's r²SCAN, shifted by a fit to the scale of the DFT code's r²SCAN+rVV10. Only the shift depends on structures that a learned potential relaxed."]}, "run_times": {"this_property": ["r²SCAN+rVV10 single point with electric field gradients (3 atoms, 700 k-points): 4 s on 4 vCPUs (AMD EPYC).", "r²SCAN+rVV10 single point (3 atoms, 700 k-points): 3 s on 4 vCPUs (AMD EPYC).", "Together these used 28 vCPU-seconds."]}}